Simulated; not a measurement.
{"formula": "Pd2AuSb", "space_group": "P4/mmm", "property": "band gap", "method": {"name": "HSE06, without phonons or spin–orbit coupling, but for the values that name the coupling", "program": "dft", "known_error": "In our tests HSE06 closed several narrow gaps, of up to 0.3 eV, and an optical one of 0.75 eV. A zero can also be false where the real crystal has a lower symmetry."}, "structure": {"cell": {"a": 3.453, "c": 5.863}, "sites": [["Pd", "2g", 0, 0, 0.2526], ["Au", "1c", 0.5, 0.5, 0], ["Sb", "1d", 0.5, 0.5, 0.5]], "relaxed_in": "r²SCAN", "starting_structure": "a calculated one from the Alexandria database"}, "values": {"band_gap_eV": 0.0, "band_gap_with_spin_orbit_eV": 0.0}, "ground_state": {"method": "r²SCAN", "program": "dft", "energy_above_hull_meV_per_atom": 106, "band_gap_eV": 0.0, "band_gap_with_spin_orbit_eV": 0.0, "magnetic_order": "none"}, "notes_on_the_results": {"notes": ["When HSE06 is made self-consistent with spin–orbit coupling, there is still no gap."]}, "run_times": {"this_property": ["HSE06 single point with band energies (4 atoms, 216 k-points, bands at 8 k-points): 9 s on 16 vCPUs (Intel Xeon).", "r²SCAN+SOC single point with band energies (4 atoms, 384 k-points, with a search for the band edges over many further k-points): 8 s on 16 vCPUs (Intel Xeon).", "HSE06+SOC single point with band energies (4 atoms, 216 k-points, bands at 5 k-points): 91 s on 16 vCPUs (Intel Xeon).", "Together these used 29 vCPU-minutes."]}}